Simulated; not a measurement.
{"formula": "RbTlF2", "space_group": "Pmc2_1", "property": "Bader charges", "method": {"name": "r²SCAN, with Bader's analysis of the density", "program": "our DFT code", "known_error": "In our tests on over 100 crystals, our DFT code's and VASP's mean charges of an element differed by 0.01 e in the median, and by about 0.3 e at most, in perchlorates, where our DFT code's match a calculation with all the electrons."}, "notes": ["A Bader charge is not an oxidation state: in a salt it's usually smaller, and in an alloy it also counts how the atoms share the space.", "Our own script averages the atoms' charges, and gives any maximum of the density on a bond between two like atoms of a non-metal or metalloid to those atoms.", "The values leave out spin–orbit coupling.", "The remaining notes are on the crystal's structure and ground state.", "Without spin–orbit coupling, the gap in r²SCAN of a halide of Tl or Pb is typically about 10% too narrow.", "With spin–orbit coupling a gap in r²SCAN is usually too narrow, so it needn't be nearer the real one than the gap without."], "values": {"mean_charges_e": {"Rb": 0.88, "Tl": 0.8, "F": -0.84}, "mean_basin_volumes_Å3": {"Rb": 25.6, "Tl": 29.8, "F": 16.4}}, "structure": {"cell": {"a": 3.913, "b": 3.917, "c": 11.524}, "sites": [["Rb", "2a", 0, 0.0027, 0], ["Tl", "2b", 0.5, 0.4978, 0.2458], ["F", "2a", 0, 0.0274, 0.7578], ["F", "2b", 0.5, 0.4971, 0.4557]], "relaxed_in": "r²SCAN", "starting_structure": "a calculated one from the Alexandria database"}, "ground_state": {"method": "r²SCAN", "program": "our DFT code", "energy_above_hull_meV_per_atom": 17, "magnetic_order": "none"}, "run_times": {"this_property": ["Our DFT code, r²SCAN single point with Bader charges (8 atoms, 200 k-points): 25 s on 4 vCPUs (Intel Xeon)."]}}